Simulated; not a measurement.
{"material": "amorphous Nb₀.₉Zr₀.₁O₂.₄₅ on GaSb", "family": "amorphous insulators on silicon, germanium and other cubic channels", "design": {"channel": "GaSb", "host": "Nb", "guest": "Zr", "share": 0.1, "nitrogen": 0}, "what": "one periodic stack of amorphous Nb₀.₉Zr₀.₁O₂.₄₅ and GaSb(001), with two interfaces", "formula": "Ga48Nb38Zr4O115Sb40", "method": "A stack is periodic, with two abrupt interfaces on GaSb(001), and has no native oxide, interlayer, hydrogen or fixed charge. Both of the channel's faces end in Ga. The insulator has just enough extra anions to take the electrons of the faces' cut bonds. The insulator was melted and quenched between the faces by the learned potential PET-MAD, with every mass set to 25 u, under restraints that keep the channel whole, its back bonds free of anions, the anions apart and the film unpolarised. Then r²SCAN relaxed it for up to about eight steps at one k-point, with the channel's inner planes held, and lined up the two sides by the potentials at their atoms. The insulator's edges are medians over 6 cells of the glass alone, which PET-MAD quenched and r²SCAN relaxed. They are from PBE0 with 1/ε∞ of exact exchange, in one snapshot of PET-MAD's zero-point and 300 K vibrations. The channel's edges are HSE06's at r²SCAN's lattice, with the valence edge raised as spin–orbit coupling raises r²SCAN's. The code is our DFT code, but for the channel's lattice and spin–orbit shift and the glass's ε∞, which are VASP's.", "check_against_measurements": {"summary": "This method failed its check, against internal photoemission from one group on 12 channels and photoemission from seven groups on silicon. Between channels, a change in the insulator's conduction edge over the channel's valence edge was 0.68 eV off (root mean square), where 0.5 was allowed and predicting no change gives 0.70. A change of insulator was 0.69 eV off for electrons, against 0.64, and 0.87 for holes, against 0.92. Without silica, both were about twice as far off as predicting no change. Against internal photoemission, the conduction edges of insulators other than silica lay 0.5 eV too low on silicon, on average, and 0.5 eV too high on germanium. Barriers for holes were 0.7 eV too high on average, and Al₂O₃'s and HfO₂'s on silicon 0.9 to 2.3 eV too high. Nine of the alloy channels weren't compared, SiGe among them. The channel's gap, which the barrier for electrons subtracts, is unchecked, as are the density, the permittivity and the bonds.", "properties": {}}, "caveats": ["The potential feels no long-range field, and it sets where the ions near the interface end up, and so the interface's dipole. Melting eight pairs again in r²SCAN moved their mean barriers by up to 0.7 eV, and the standard errors leave that out.", "A stack has a gap if r²SCAN gives it over 0.3 eV at its one k-point. The others are averaged in, and the mean is unsound if they are the majority.", "By our own rule, a cell is partly crystallised if its cations' strongest Bragg peak is over half a perfect crystal's. Glassy ones have 0.15 to 0.4 of it, and some lie between.", "The hybrid's gaps of these glasses can miss those of real films by about 2 eV either way. Silica's is 9.9 eV against a measured 8.9 (Afanas'ev and Stesmans, 2000)."], "this_stack": {"electron_barrier_ev": 1.284, "hole_barrier_ev": 3.579, "r2scan_gap_at_one_k_point_ev": 0.903}, "mean_of_all_stacks": {"electron_barrier_ev": 0.747, "hole_barrier_ev": 4.116, "percent_with_a_gap": 80.0}, "partly_crystallised": false, "strongest_bragg_peak_of_the_cations": 0.299, "mean_atom_of_the_channel_faces": {"bonds_to_insulator_anions": 2.125, "bonds_to_insulator_cations": 0.0, "bonds_along_the_face": 0.0, "share_with_under_four_bonds": 0.062}, "largest_force_left_ev_angstrom": 0.264, "quench_ps": 13.8, "structure_from_learned_potential": {"lattice_angstrom": [[12.272, 0.0, 0.0], [0.0, 12.272, 0.0], [0.0, 0.0, 38.57]], "sites_fractional": [["Ga", 0.0224, 0.0266, 0.3978], ["Ga", 0.2318, 0.2174, 0.3959], ["Ga", 0.967, 0.4894, 0.409], ["Ga", 0.259, 0.7961, 0.394], ["Ga", 0.5289, 0.0204, 0.3953], ["Ga", 0.7054, 0.2195, 0.4031], ["Ga", 0.5444, 0.5376, 0.4013], ["Ga", 0.7176, 0.7494, 0.3985], ["Sb", 0.1135, 0.375, 0.3655], ["Sb", 0.3828, 0.1291, 0.355], ["Sb", 0.1125, 0.8825, 0.3547], ["Sb", 0.3764, 0.6316, 0.3651], ["Sb", 0.6245, 0.3769, 0.3599], ["Sb", 0.8739, 0.1355, 0.3592], ["Sb", 0.6181, 0.8745, 0.3539], ["Sb", 0.8721, 0.6307, 0.3639], ["Ga", 0.0002, 0.2529, 0.3191], ["Ga", 0.2532, 0.002, 0.3174], ["Ga", 0.9941, 0.7428, 0.3185], ["Ga", 0.2474, 0.5002, 0.3229], ["Ga", 0.5045, 0.2573, 0.317], ["Ga", 0.7551, 0.0037, 0.319], ["Ga", 0.4927, 0.7461, 0.3179], ["Ga", 0.7551, 0.5009, 0.3206], ["Sb", 0.125, 0.125, 0.2784], ["Sb", 0.375, 0.375, 0.2784], ["Sb", 0.125, 0.625, 0.2784], ["Sb", 0.375, 0.875, 0.2784], ["Sb", 0.625, 0.125, 0.2784], ["Sb", 0.875, 0.375, 0.2784], ["Sb", 0.625, 0.625, 0.2784], ["Sb", 0.875, 0.875, 0.2784], ["Ga", 0.0, 0.0, 0.2386], ["Ga", 0.25, 0.25, 0.2386], ["Ga", 0.0, 0.5, 0.2386], ["Ga", 0.25, 0.75, 0.2386], ["Ga", 0.5, 0.0, 0.2386], ["Ga", 0.75, 0.25, 0.2386], ["Ga", 0.5, 0.5, 0.2386], ["Ga", 0.75, 0.75, 0.2386], ["Sb", 0.125, 0.375, 0.1989], ["Sb", 0.375, 0.125, 0.1989], ["Sb", 0.125, 0.875, 0.1989], ["Sb", 0.375, 0.625, 0.1989], ["Sb", 0.625, 0.375, 0.1989], ["Sb", 0.875, 0.125, 0.1989], ["Sb", 0.625, 0.875, 0.1989], ["Sb", 0.875, 0.625, 0.1989], ["Ga", 0.0, 0.25, 0.1591], ["Ga", 0.25, 0.0, 0.1591], ["Ga", 0.0, 0.75, 0.1591], ["Ga", 0.25, 0.5, 0.1591], ["Ga", 0.5, 0.25, 0.1591], ["Ga", 0.75, 0.0, 0.1591], ["Ga", 0.5, 0.75, 0.1591], ["Ga", 0.75, 0.5, 0.1591], ["Sb", 0.125, 0.125, 0.1193], ["Sb", 0.375, 0.375, 0.1193], ["Sb", 0.125, 0.625, 0.1193], ["Sb", 0.375, 0.875, 0.1193], ["Sb", 0.625, 0.125, 0.1193], ["Sb", 0.875, 0.375, 0.1193], ["Sb", 0.625, 0.625, 0.1193], ["Sb", 0.875, 0.875, 0.1193], ["Ga", 0.9994, 0.9993, 0.08], ["Ga", 0.2522, 0.2512, 0.0795], ["Ga", 0.9948, 0.5052, 0.0791], ["Ga", 0.2508, 0.7483, 0.0808], ["Ga", 0.4966, 0.0091, 0.0769], ["Ga", 0.7397, 0.2537, 0.0776], ["Ga", 0.5064, 0.495, 0.0771], ["Ga", 0.7426, 0.756, 0.0814], ["Sb", 0.1217, 0.3739, 0.0414], ["Sb", 0.3819, 0.1509, 0.0356], ["Sb", 0.1329, 0.8792, 0.0427], ["Sb", 0.3727, 0.6258, 0.0411], ["Sb", 0.6173, 0.3653, 0.0327], ["Sb", 0.8625, 0.1121, 0.0404], ["Sb", 0.6418, 0.8937, 0.0415], ["Sb", 0.8612, 0.6289, 0.0423], ["Ga", 0.015, 0.2161, 0.0079], ["Ga", 0.2335, 0.0302, 0.0047], ["Ga", 0.9806, 0.7728, 0.0095], ["Ga", 0.2552, 0.4893, 0.0021], ["Ga", 0.4389, 0.2971, 0.9755], ["Ga", 0.8044, 0.9717, 0.9872], ["Ga", 0.5183, 0.7542, 0.0103], ["Ga", 0.7819, 0.4712, 0.0007], ["O", 0.6803, 0.6912, 0.802], ["Nb", 0.1665, 0.3708, 0.8016], ["Nb", 0.2916, 0.0329, 0.4434], ["O", 0.0127, 0.3306, 0.588], ["O", 0.82, 0.1547, 0.8797], ["O", 0.8413, 0.5056, 0.7153], ["O", 0.5484, 0.4836, 0.5141], ["Nb", 0.3387, 0.1887, 0.8229], ["O", 0.5092, 0.6372, 0.7596], ["Nb", 0.7445, 0.4567, 0.6815], ["O", 0.044, 0.6788, 0.9792], ["O", 0.3321, 0.3986, 0.9731], ["O", 0.764, 0.9994, 0.4865], ["Nb", 0.089, 0.6477, 0.9351], ["Nb", 0.5754, 0.9033, 0.8582], ["O", 0.508, 0.7848, 0.833], ["Nb", 0.8917, 0.4141, 0.6048], ["O", 0.4159, 0.1904, 0.9428], ["O", 0.5079, 0.3906, 0.8716], ["Nb", 0.7227, 0.1266, 0.9213], ["O", 0.8557, 0.3563, 0.8354], ["O", 0.1997, 0.2159, 0.8023], ["Nb", 0.491, 0.3986, 0.8234], ["Nb", 0.7922, 0.0024, 0.4432], ["O", 0.8234, 0.5873, 0.8574], ["Nb", 0.5264, 0.6545, 0.8059], ["O", 0.9022, 0.3405, 0.9023], ["O", 0.4017, 0.4836, 0.6284], ["Nb", 0.0664, 0.4135, 0.4874], ["O", 0.1128, 0.3621, 0.9334], ["Nb", 0.2346, 0.735, 0.7582], ["O", 0.1645, 0.558, 0.8996], ["O", 0.9536, 0.5419, 0.9285], ["O", 0.7304, 0.8818, 0.9523], ["O", 0.3073, 0.3759, 0.9015], ["O", 0.8172, 0.1843, 0.4426], ["O", 0.316, 0.4404, 0.6953], ["O", 0.7086, 0.3713, 0.5003], ["O", 0.934, 0.7385, 0.8133], ["O", 0.9255, 0.1349, 0.8284], ["O", 0.6359, 0.4135, 0.7178], ["Nb", 0.3482, 0.0659, 0.9244], ["O", 0.2594, 0.9566, 0.8951], ["Nb", 0.5455, 0.074, 0.7914], ["O", 0.1808, 0.5172, 0.825], ["O", 0.3139, 0.7094, 0.8024], ["O", 0.472, 0.9882, 0.9096], ["O", 0.7956, 0.817, 0.753], ["O", 0.119, 0.6486, 0.7337], ["O", 0.4389, 0.2878, 0.4901], ["O", 0.1008, 0.0938, 0.9891], ["O", 0.5001, 0.5751, 0.683], ["Nb", 0.6151, 0.3402, 0.9051], ["Nb", 0.9093, 0.4262, 0.7541], ["Nb", 0.8054, 0.319, 0.4648], ["O", 0.7572, 0.8619, 0.4268], ["O", 0.3571, 0.5951, 0.8825], ["O", 0.3002, 0.825, 0.7323], ["O", 0.0182, 0.3765, 0.7881], ["Nb", 0.2607, 0.4471, 0.6439], ["O", 0.0887, 0.315, 0.8535], ["O", 0.6257, 0.0596, 0.9527], ["Zr", 0.4439, 0.515, 0.7267], ["O", 0.3295, 0.3534, 0.8233], ["Nb", 0.2985, 0.5114, 0.9218], ["O", 0.4895, 0.2381, 0.8204], ["O", 0.6818, 0.0073, 0.884], ["O", 0.3036, 0.1613, 0.871], ["Nb", 0.1718, 0.513, 0.7183], ["O", 0.2779, 0.0793, 0.4907], ["O", 0.8049, 0.3162, 0.7509], ["O", 0.3099, 0.9953, 0.9643], ["O", 0.2495, 0.2743, 0.5366], ["O", 0.0409, 0.5134, 0.4517], ["Nb", 0.968, 0.3842, 0.9422], ["O", 0.4203, 0.5819, 0.9464], ["O", 0.782, 0.4096, 0.57], ["Zr", 0.7918, 0.5763, 0.9096], ["O", 0.2251, 0.3139, 0.6244], ["Nb", 0.5534, 0.3865, 0.477], ["O", 0.8581, 0.0435, 0.9421], ["O", 0.1855, 0.3302, 0.4723], ["O", 0.9418, 0.326, 0.4915], ["O", 0.4977, 0.4033, 0.767], ["O", 0.7175, 0.429, 0.8826], ["O", 0.6039, 0.2, 0.8913], ["O", 0.7015, 0.5741, 0.6572], ["Nb", 0.2949, 0.2371, 0.4927], ["O", 0.8692, 0.9233, 0.8809], ["O", 0.1247, 0.8378, 0.7807], ["O", 0.1627, 0.0828, 0.4119], ["O", 0.3075, 0.5937, 0.74], ["O", 0.8497, 0.4138, 0.4306], ["O", 0.4356, 0.0118, 0.4338], ["O", 0.5386, 0.3916, 0.947], ["O", 0.4137, 0.5434, 0.82], ["Nb", 0.0209, 0.8628, 0.814], ["Nb", 0.0447, 0.0984, 0.939], ["O", 0.9131, 0.4077, 0.9882], ["O", 0.6074, 0.3879, 0.6521], ["O", 0.6366, 0.6407, 0.4159], ["O", 0.8901, 0.9428, 0.8064], ["O", 0.01, 0.7612, 0.9089], ["Nb", 0.6402, 0.3244, 0.7591], ["O", 0.734, 0.5029, 0.9557], ["O", 0.0367, 0.4367, 0.7247], ["O", 0.9686, 0.2234, 0.9611], ["O", 0.7072, 0.89, 0.8315], ["O", 0.6001, 0.6432, 0.9903], ["O", 0.1949, 0.144, 0.9307], ["O", 0.6053, 0.5271, 0.8274], ["O", 0.9468, 0.9948, 0.4367], ["O", 0.8368, 0.377, 0.6509], ["O", 0.2021, 0.5554, 0.962], ["O", 0.5818, 0.8168, 0.9003], ["Nb", 0.886, 0.864, 0.9233], ["O", 0.7257, 0.2667, 0.9383], ["O", 0.4939, 0.8383, 0.9706], ["O", 0.5651, 0.3168, 0.5656], ["O", 0.3845, 0.091, 0.7885], ["O", 0.2139, 0.4107, 0.7592], ["O", 0.6964, 0.0969, 0.8157], ["Nb", 0.9403, 0.2525, 0.8583], ["O", 0.5917, 0.5364, 0.5907], ["Nb", 0.1551, 0.8534, 0.8939], ["O", 0.9167, 0.8703, 0.9793], ["O", 0.4985, 0.0162, 0.839], ["O", 0.0315, 0.1684, 0.8957], ["O", 0.0468, 0.9498, 0.926], ["O", 0.1895, 0.7456, 0.8581], ["Zr", 0.1869, 0.2685, 0.894], ["O", 0.6564, 0.079, 0.414], ["Nb", 0.8001, 0.0374, 0.8436], ["O", 0.2569, 0.8853, 0.4321], ["Nb", 0.7628, 0.481, 0.8304], ["Nb", 0.7912, 0.7949, 0.7965], ["O", 0.1058, 0.458, 0.5298], ["O", 0.1487, 0.5231, 0.6693], ["O", 0.2032, 0.7575, 0.9293], ["Nb", 0.5807, 0.9071, 0.9394], ["O", 0.5713, 0.9543, 0.7706], ["O", 0.8119, 0.7315, 0.9182], ["O", 0.0752, 0.9221, 0.8538], ["O", 0.3078, 0.1988, 0.438], ["Nb", 0.5494, 0.5149, 0.6398], ["O", 0.6582, 0.3541, 0.807], ["O", 0.5918, 0.1849, 0.7546], ["Nb", 0.2721, 0.6232, 0.8426], ["O", 0.2051, 0.5013, 0.5994], ["O", 0.6218, 0.6077, 0.9117], ["O", 0.8335, 0.5148, 0.7875], ["O", 0.4977, 0.471, 0.4424], ["Zr", 0.1637, 0.368, 0.5767], ["Nb", 0.6327, 0.4344, 0.5561], ["O", 0.6489, 0.3058, 0.4434], ["O", 0.935, 0.5453, 0.6061], ["Nb", 0.5693, 0.5571, 0.9522]]}, "structure_after_r2scan": {"lattice_angstrom": [[12.272, 0.0, 0.0], [0.0, 12.272, 0.0], [0.0, 0.0, 38.57]], "sites_fractional": [["Ga", 0.0204, 0.0212, 0.3967], ["Ga", 0.2335, 0.2117, 0.395], ["Ga", 0.9732, 0.4873, 0.4061], ["Ga", 0.2518, 0.7858, 0.3938], ["Ga", 0.5278, 0.021, 0.393], ["Ga", 0.7075, 0.2188, 0.401], ["Ga", 0.5416, 0.5378, 0.4001], ["Ga", 0.7162, 0.7468, 0.399], ["Sb", 0.1152, 0.3697, 0.3649], ["Sb", 0.3851, 0.1313, 0.3536], ["Sb", 0.1125, 0.8794, 0.3538], ["Sb", 0.3754, 0.63, 0.3644], ["Sb", 0.6243, 0.3777, 0.3596], ["Sb", 0.8744, 0.1346, 0.3587], ["Sb", 0.6191, 0.8721, 0.3538], ["Sb", 0.8729, 0.6312, 0.3642], ["Ga", 1.0, 0.2522, 0.3183], ["Ga", 0.254, 0.0013, 0.3172], ["Ga", 0.9928, 0.7408, 0.3179], ["Ga", 0.2468, 0.4984, 0.3222], ["Ga", 0.5065, 0.2602, 0.3161], ["Ga", 0.7545, 0.0021, 0.3187], ["Ga", 0.492, 0.7464, 0.3175], ["Ga", 0.756, 0.5014, 0.3205], ["Sb", 0.125, 0.125, 0.2784], ["Sb", 0.375, 0.375, 0.2784], ["Sb", 0.125, 0.625, 0.2784], ["Sb", 0.375, 0.875, 0.2784], ["Sb", 0.625, 0.125, 0.2784], ["Sb", 0.875, 0.375, 0.2784], ["Sb", 0.625, 0.625, 0.2784], ["Sb", 0.875, 0.875, 0.2784], ["Ga", 0.0, 0.0, 0.2386], ["Ga", 0.25, 0.25, 0.2386], ["Ga", 0.0, 0.5, 0.2386], ["Ga", 0.25, 0.75, 0.2386], ["Ga", 0.5, 0.0, 0.2386], ["Ga", 0.75, 0.25, 0.2386], ["Ga", 0.5, 0.5, 0.2386], ["Ga", 0.75, 0.75, 0.2386], ["Sb", 0.125, 0.375, 0.1989], ["Sb", 0.375, 0.125, 0.1989], ["Sb", 0.125, 0.875, 0.1989], ["Sb", 0.375, 0.625, 0.1989], ["Sb", 0.625, 0.375, 0.1989], ["Sb", 0.875, 0.125, 0.1989], ["Sb", 0.625, 0.875, 0.1989], ["Sb", 0.875, 0.625, 0.1989], ["Ga", 0.0, 0.25, 0.1591], ["Ga", 0.25, 0.0, 0.1591], ["Ga", 0.0, 0.75, 0.1591], ["Ga", 0.25, 0.5, 0.1591], ["Ga", 0.5, 0.25, 0.1591], ["Ga", 0.75, 0.0, 0.1591], ["Ga", 0.5, 0.75, 0.1591], ["Ga", 0.75, 0.5, 0.1591], ["Sb", 0.125, 0.125, 0.1193], ["Sb", 0.375, 0.375, 0.1193], ["Sb", 0.125, 0.625, 0.1193], ["Sb", 0.375, 0.875, 0.1193], ["Sb", 0.625, 0.125, 0.1193], ["Sb", 0.875, 0.375, 0.1193], ["Sb", 0.625, 0.625, 0.1193], ["Sb", 0.875, 0.875, 0.1193], ["Ga", 0.9972, 0.9997, 0.0802], ["Ga", 0.249, 0.2542, 0.0805], ["Ga", 0.9986, 0.5008, 0.0784], ["Ga", 0.2538, 0.7463, 0.081], ["Ga", 0.5018, 0.0023, 0.0776], ["Ga", 0.7444, 0.2468, 0.0764], ["Ga", 0.5055, 0.4965, 0.0762], ["Ga", 0.7471, 0.7523, 0.0799], ["Sb", 0.1275, 0.3751, 0.0385], ["Sb", 0.38, 0.1441, 0.0403], ["Sb", 0.1274, 0.8722, 0.0441], ["Sb", 0.3749, 0.6291, 0.0387], ["Sb", 0.6242, 0.3661, 0.0312], ["Sb", 0.8649, 0.1068, 0.0373], ["Sb", 0.6465, 0.8899, 0.0383], ["Sb", 0.8676, 0.6234, 0.04], ["Ga", 0.0193, 0.2154, 0.0073], ["Ga", 0.2305, 0.0245, 0.0104], ["Ga", 0.9911, 0.7613, 0.0064], ["Ga", 0.2669, 0.4885, 0.999], ["Ga", 0.4537, 0.2869, 0.9878], ["Ga", 0.8008, 0.9685, 0.9824], ["Ga", 0.5285, 0.7448, 0.0072], ["Ga", 0.7923, 0.4678, 0.9977], ["O", 0.7083, 0.677, 0.7949], ["Nb", 0.1822, 0.3581, 0.7959], ["Nb", 0.2866, 0.0189, 0.4415], ["O", 0.0268, 0.3301, 0.5823], ["O", 0.8388, 0.1351, 0.8779], ["O", 0.8561, 0.4969, 0.7121], ["O", 0.5475, 0.4813, 0.5117], ["Nb", 0.3546, 0.1791, 0.8174], ["O", 0.5312, 0.6204, 0.7518], ["Nb", 0.7633, 0.4489, 0.6759], ["O", 0.0611, 0.6798, 0.9731], ["O", 0.3596, 0.3947, 0.9783], ["O", 0.7634, 0.0031, 0.4855], ["Nb", 0.1021, 0.6354, 0.9296], ["Nb", 0.6006, 0.8809, 0.8495], ["O", 0.5285, 0.768, 0.8237], ["Nb", 0.9093, 0.4181, 0.5985], ["O", 0.427, 0.1821, 0.9541], ["O", 0.5249, 0.38, 0.8654], ["Nb", 0.7233, 0.1176, 0.913], ["O", 0.8748, 0.3375, 0.8327], ["O", 0.2192, 0.2055, 0.7944], ["Nb", 0.509, 0.3876, 0.8175], ["Nb", 0.7887, 0.0018, 0.4421], ["O", 0.8375, 0.5762, 0.8528], ["Nb", 0.5568, 0.6396, 0.7978], ["O", 0.9206, 0.3269, 0.8986], ["O", 0.4263, 0.4467, 0.624], ["Nb", 0.0739, 0.4103, 0.4835], ["O", 0.1263, 0.3505, 0.932], ["Nb", 0.2515, 0.7225, 0.7502], ["O", 0.1761, 0.5457, 0.8928], ["O", 0.971, 0.5309, 0.9244], ["O", 0.7508, 0.8655, 0.9456], ["O", 0.323, 0.368, 0.9004], ["O", 0.8199, 0.1853, 0.4413], ["O", 0.3322, 0.4242, 0.6902], ["O", 0.7111, 0.3772, 0.4978], ["O", 0.9749, 0.7058, 0.8121], ["O", 0.9491, 0.1147, 0.8271], ["O", 0.6558, 0.3977, 0.712], ["Nb", 0.3607, 0.0571, 0.936], ["O", 0.2913, 0.947, 0.9006], ["Nb", 0.5692, 0.0619, 0.7897], ["O", 0.1983, 0.5047, 0.8188], ["O", 0.3273, 0.697, 0.7949], ["O", 0.4955, 0.0017, 0.9202], ["O", 0.8501, 0.8028, 0.7541], ["O", 0.1353, 0.6339, 0.7278], ["O", 0.4436, 0.2805, 0.4872], ["O", 0.1076, 0.0898, 0.988], ["O", 0.5141, 0.5586, 0.6764], ["Nb", 0.627, 0.3346, 0.9018], ["Nb", 0.9271, 0.4128, 0.7482], ["Nb", 0.8091, 0.321, 0.4622], ["O", 0.75, 0.8603, 0.4278], ["O", 0.3698, 0.5915, 0.8743], ["O", 0.3146, 0.8127, 0.7237], ["O", 0.0352, 0.3628, 0.7835], ["Nb", 0.279, 0.4287, 0.6377], ["O", 0.1084, 0.2956, 0.8501], ["O", 0.6782, 0.0457, 0.9544], ["Zr", 0.4623, 0.4984, 0.7203], ["O", 0.3492, 0.3433, 0.8167], ["Nb", 0.3125, 0.5107, 0.9145], ["O", 0.5082, 0.2252, 0.8159], ["O", 0.693, 0.9858, 0.883], ["O", 0.3118, 0.1585, 0.8633], ["Nb", 0.1906, 0.4984, 0.7122], ["O", 0.2822, 0.0689, 0.4886], ["O", 0.8252, 0.3013, 0.7448], ["O", 0.3204, 0.979, 0.9735], ["O", 0.2561, 0.2661, 0.5326], ["O", 0.0499, 0.5103, 0.4481], ["Nb", 0.9818, 0.373, 0.9395], ["O", 0.4339, 0.5772, 0.9395], ["O", 0.7986, 0.4192, 0.5643], ["Zr", 0.8071, 0.568, 0.906], ["O", 0.2338, 0.3006, 0.6182], ["Nb", 0.554, 0.3846, 0.4744], ["O", 0.8962, 0.0294, 0.9405], ["O", 0.184, 0.315, 0.469], ["O", 0.9442, 0.3317, 0.4891], ["O", 0.5185, 0.3862, 0.7611], ["O", 0.7314, 0.4193, 0.8786], ["O", 0.6037, 0.1869, 0.8894], ["O", 0.7164, 0.5674, 0.6534], ["Nb", 0.3007, 0.2255, 0.4886], ["O", 0.8906, 0.9159, 0.8816], ["O", 0.1512, 0.8229, 0.7782], ["O", 0.1625, 0.0769, 0.4109], ["O", 0.3261, 0.5815, 0.7328], ["O", 0.8554, 0.4129, 0.4277], ["O", 0.428, 0.9981, 0.4294], ["O", 0.5572, 0.3923, 0.9413], ["O", 0.4372, 0.5337, 0.8135], ["Nb", 0.0707, 0.8253, 0.8178], ["Nb", 0.0473, 0.086, 0.9396], ["O", 0.9235, 0.4036, 0.9849], ["O", 0.6372, 0.377, 0.6455], ["O", 0.6371, 0.6356, 0.416], ["O", 0.9325, 0.9085, 0.8118], ["O", 0.0339, 0.7545, 0.9042], ["Nb", 0.661, 0.3088, 0.7537], ["O", 0.7483, 0.499, 0.9521], ["O", 0.0543, 0.4216, 0.7195], ["O", 0.9779, 0.2182, 0.9598], ["O", 0.7446, 0.8628, 0.8303], ["O", 0.6041, 0.6241, 0.9895], ["O", 0.217, 0.1328, 0.9297], ["O", 0.6285, 0.5116, 0.8209], ["O", 0.9432, 0.9917, 0.4355], ["O", 0.8626, 0.3801, 0.6455], ["O", 0.2185, 0.5445, 0.956], ["O", 0.5719, 0.8119, 0.8924], ["Nb", 0.9122, 0.8529, 0.9237], ["O", 0.7403, 0.259, 0.9307], ["O", 0.5238, 0.821, 0.9647], ["O", 0.5866, 0.3159, 0.5625], ["O", 0.4094, 0.071, 0.7867], ["O", 0.2309, 0.3998, 0.7537], ["O", 0.7225, 0.0709, 0.8152], ["Nb", 0.9617, 0.2372, 0.8566], ["O", 0.6069, 0.536, 0.5862], ["Nb", 0.1792, 0.8543, 0.8941], ["O", 0.9235, 0.8629, 0.9782], ["O", 0.5231, 0.0007, 0.8382], ["O", 0.0504, 0.1559, 0.8957], ["O", 0.0795, 0.9341, 0.9276], ["O", 0.1876, 0.7366, 0.848], ["Zr", 0.2052, 0.2531, 0.8929], ["O", 0.6535, 0.0808, 0.4132], ["Nb", 0.8334, 0.0124, 0.8415], ["O", 0.2473, 0.8726, 0.4327], ["Nb", 0.7841, 0.4645, 0.8265], ["Nb", 0.836, 0.7687, 0.7964], ["O", 0.121, 0.4565, 0.5253], ["O", 0.1663, 0.5052, 0.6636], ["O", 0.2295, 0.7339, 0.9202], ["Nb", 0.6019, 0.8948, 0.9326], ["O", 0.5964, 0.9357, 0.773], ["O", 0.8428, 0.7172, 0.9161], ["O", 0.111, 0.9228, 0.854], ["O", 0.3117, 0.189, 0.4364], ["Nb", 0.5682, 0.4998, 0.6334], ["O", 0.6802, 0.3375, 0.8013], ["O", 0.6166, 0.1664, 0.7519], ["Nb", 0.2841, 0.6168, 0.8348], ["O", 0.2321, 0.4926, 0.5949], ["O", 0.6418, 0.6112, 0.9085], ["O", 0.8562, 0.4977, 0.7841], ["O", 0.4936, 0.4681, 0.4408], ["Zr", 0.1774, 0.3636, 0.5702], ["Nb", 0.6474, 0.4345, 0.5502], ["O", 0.6527, 0.308, 0.4412], ["O", 0.9588, 0.5476, 0.6002], ["Nb", 0.5824, 0.5534, 0.9477]]}, "definitions": "The barrier for holes is the channel's valence edge less the insulator's, and that for electrons is the insulator's conduction edge less the channel's. By our own rule, the glass's valence edge passes over one filled level for every 20 anions, which in oxides usually puts it 0.2 to 0.7 eV under the highest, and with nitrogen can put it further. Its conduction edge passes over up to as many empty levels that are spread over fewer than ten atoms.", "run_times": ["r²SCAN and HSE06 on the channel's crystal in our DFT code (8 atoms): 64 s on 16 vCPUs (AMD EPYC).", "melt, quench and vibrations of the glass with PET-MAD, 6 runs (100 atoms): 1,898 to 2,114 s each on 4 vCPUs (AMD EPYC).", "r²SCAN relaxation of the glass in our DFT code, 6 runs (100 atoms): 199 to 458 s each on 16 vCPUs (AMD EPYC).", "levels of the glass in our DFT code, once with HSE06 and twice with dielectric-dependent PBE0, 6 runs (100 atoms): 321 to 491 s each on 16 vCPUs (AMD EPYC, Intel Xeon).", "melt and quench of the insulator on the channel with PET-MAD, 10 runs (245 atoms): 671 to 1,405 s each on 16 vCPUs (AMD EPYC, Intel Xeon).", "r²SCAN relaxation of the stack in our DFT code, 10 runs (245 atoms): 485 to 828 s each on 16 vCPUs (AMD EPYC, Intel Xeon)."]}